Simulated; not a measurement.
{"formula": "BaB2S4", "space_group": "Cccm", "property": "orbital make-up of the electronic states", "method": {"name": "r²SCAN, with Löwdin's projections of the states", "program": "our DFT code", "known_error": "In our tests on 61 crystals, our DFT code and VASP agreed within 0.05 eV on a centre and 1 point on a share nine times in ten, but another choice of orbitals often changes a share by 10 to 60% of itself, and typically moves a centre by 0.1 eV, or by 0.3 for an early metal's d and 0.7 for a metal's p."}, "notes": ["Our DFT code projects the states on free atoms' orbitals, made orthogonal by Löwdin's method, and our own script averages over energy, so counts and shares are approximate.", "A shell's centre is the mean energy of the middle 80% of its filled states, over all its element's atoms, and its marks are the means around their 10% and 90% points. Its count includes its share of the bonds, so a formally empty shell has one too.", "Energies are from the valence-band top, and states are counted down to −17 eV. A shell may have gaps between its marks, so its centre is a mean and needn't be a level. Weight in a distant band can pull a mark far out, and the centre too.", "The shares of the highest filled and the lowest empty state are means over any states that are degenerate with them. Those within 0.3 eV can differ, since a flatter band nearby can outweigh that state.", "The rest of the states lies in shells that aren't named, such as most elements' outer s, or in no orbital, as between the atoms. Most metals' empty p shells aren't projected on, so their neighbours' counts and shares take in part of that weight.", "The empty d shell of Ba is projected on for the shares, and not for the counts.", "The d shell of Ba is wide enough to take in part of the neighbours' states, so its weight in the filled states can be too high.", "These states are calculated without spin–orbit coupling, which would split Ba 5p.", "The remaining notes are on the crystal's structure and ground state.", "The gap in r²SCAN is typically 20 to 30% too narrow, by our tests."], "caution": "The crystal's structure or ground state is in some doubt; see the notes after the results.", "structure": {"cell": {"a": 5.219, "b": 10.753, "c": 10.772}, "sites": [["Ba", "4a", 0, 0, 0.25], ["B", "8l", 0.0001, 0.252, 0], ["S", "8k", 0.25, 0.25, 0.133], ["S", "8l", 0.2481, 0.8832, 0]], "relaxed_in": "r²SCAN", "starting_structure": "a calculated one from the Alexandria database"}, "values": {"filled_shells": {"Ba 5p": {"electrons_per_atom": 6.0, "centre_eV": -12.14, "lower_mark_eV": -12.8, "upper_mark_eV": -11.5}, "B 2p": {"electrons_per_atom": 2.3, "centre_eV": null, "lower_mark_eV": null, "upper_mark_eV": -1.8}, "S 3p": {"electrons_per_atom": 4.6, "centre_eV": -2.49, "lower_mark_eV": -5.9, "upper_mark_eV": -0.5}}, "shares_within_0.3_eV_of_the_valence_band_top_percent": {"S 3p": 93, "Ba 5d": 3, "B 2p": 2, "the rest": 2}, "shares_within_0.3_eV_of_the_conduction_band_bottom_percent": {"Ba 5d": 54, "S 3p": 12, "B 2p": 2, "the rest": 31}, "shares_of_the_highest_filled_state_percent": {"S 3p": 95, "B 2p": 2, "Ba 5d": 1, "the rest": 2}, "shares_of_the_lowest_empty_state_percent": {"Ba 5d": 56, "S 3p": 11, "B 2p": 1, "the rest": 32}}, "ground_state": {"method": "r²SCAN", "program": "our DFT code", "energy_above_hull_meV_per_atom": 30, "magnetic_order": "none"}, "notes_on_the_results": {"notes": ["Part of B 2p lies far down, among the s bands, which pull its lower mark down to −13.4 eV, and can pull its centre too, which comes out at −6.34 eV, so neither is given as a value.", "The highest energy at which Ba 5p holds most of the states is −11.32 eV, and the next band begins 3.50 eV above that.", "The remaining notes are on the crystal's structure and ground state.", "The crystal lies 30 meV per atom above another structure of this formula, a measured one (COD 1510637) in space group Cc."]}, "run_times": {"this_property": ["Our DFT code, r²SCAN single point with density of states, 2 runs (14 atoms, 108 k-points, 864-point k-mesh for the density of states): 22 to 23 s each on 16 vCPUs (AMD EPYC).", "Of these, the runs added for the analysis of the shells (methods run: r²SCAN) used 5.9 vCPU-minutes.", "Of these, the runs added for the analysis of the band edges (methods run: r²SCAN) used 6.1 vCPU-minutes.", "A calculation may also rest on runs that weren't added for it."]}}